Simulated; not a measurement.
{"formula": "Sr4V2O4(Se2O5)(SeO3)4", "space_group": "Fdd2", "property": "relaxed structure and ground state", "method": {"name": "r²SCAN+D3", "program": "dft", "in_general": "The crystal is relaxed with density functional theory in a plane-wave PAW code, using r²SCAN+D3, with spin. That is r²SCAN, a meta-GGA functional, with the D3(BJ) correction for dispersion forces. DFT starts from a learned potential's guess (PET-MAD or PET-OMat) where that lies near the starting structure, and from the starting structure too where the guess goes far. A few collinear magnetic orders are tried wherever a moment survives, and the relaxation keeps the starting symmetry unless such an order lowers it. All this is at 0 K, for perfectly ordered crystals, without zero-point energy, spin–orbit coupling or a Hubbard U. D3 adds an attraction between pairs of atoms, whose strength goes by their elements and their numbers of neighbours. It is used with Becke–Johnson damping and without its three-body term. D4 has one, but its pair terms differ too, since they depend on charges and have other fitted numbers. In the binding between layers, chains or molecules, that difference outweighed the triples in about half of 38 crystals that we compared. For some elements the pairs' strength can change abruptly with the number of neighbours, which put steps of up to 75 meV per atom in the energies of their measured crystals as we scaled the cells. Such steps turned up with Cr, Mn, Fe, Co, Ni, Ge, Mo, Tc, Ru, Pd, In, Sn, W, Re, Tl and Pb, though seldom with some of them."}, "structure": {"cell": {"a": 12.119, "b": 24.995, "c": 12.734}, "sites": [["Sr", "16b", 0.1091, 0.2149, 0], ["Sr", "16b", 0.1211, 0.3797, 0.9794], ["V", "16b", 0.1076, 0.1304, 0.256], ["Se", "16b", 0.0995, 0.0604, 0.9609], ["Se", "16b", 0.1086, 0.4513, 0.7249], ["Se", "16b", 0.1215, 0.0265, 0.5043], ["O", "8a", 0, 0, 0.4369], ["O", "16b", 0.0166, 0.4249, 0.534], ["O", "16b", 0.0318, 0.4067, 0.7984], ["O", "16b", 0.0402, 0.214, 0.5603], ["O", "16b", 0.0485, 0.0522, 0.8374], ["O", "16b", 0.0577, 0.1659, 0.16], ["O", "16b", 0.0636, 0.0538, 0.6114], ["O", "16b", 0.0685, 0.1554, 0.3998], ["O", "16b", 0.0743, 0.2203, 0.8024], ["O", "16b", 0.0787, 0.3282, 0.4581], ["O", "16b", 0.0867, 0.3701, 0.1935]], "relaxed_in": "r²SCAN+D3", "starting_structure": "a measured one from the Crystallography Open Database", "before_relaxation": {"space_group": "Fdd2", "cell": {"a": 12.158, "b": 25.161, "c": 12.859}, "sites": [["Sr", "16b", 0.1094, 0.2143, 0], ["Sr", "16b", 0.1212, 0.3794, 0.9769], ["V", "16b", 0.1055, 0.1305, 0.2555], ["Se", "16b", 0.098, 0.061, 0.9578], ["Se", "16b", 0.1099, 0.4502, 0.7235], ["Se", "16b", 0.1206, 0.0255, 0.5062], ["O", "8a", 0, 0, 0.4412], ["O", "16b", 0.0166, 0.4251, 0.53], ["O", "16b", 0.0352, 0.4066, 0.7971], ["O", "16b", 0.0388, 0.2139, 0.5562], ["O", "16b", 0.0476, 0.0522, 0.8357], ["O", "16b", 0.0553, 0.1654, 0.1604], ["O", "16b", 0.0653, 0.0527, 0.6126], ["O", "16b", 0.0691, 0.1548, 0.3994], ["O", "16b", 0.0763, 0.2198, 0.8026], ["O", "16b", 0.0809, 0.3288, 0.4579], ["O", "16b", 0.0894, 0.3703, 0.1901]]}}, "values": {"volume_Å3_per_atom": 14.61, "density_g_per_cm3": 4.35, "formation_energy_eV_per_atom": -1.949, "band_gap_eV": 2.98, "least_direct_gap_eV": 2.98, "magnetic_order": "none"}, "measured": ["Measured at an unlisted temperature: a = 12.158 Å, b = 25.161 Å and c = 12.859 Å (Yeon et al., Inorganic Chemistry, 2011; COD 4327890). The relaxed volume is 1.9% smaller. In the measured cell, the relaxed fractional coordinates put every atom within 0.07 Å of its measured place."], "notes_on_the_results": {"notes": ["Relaxed Sr₄V₂O₄(Se₂O₅)(SeO₃)₄: space group Fdd2, 66 atoms in the primitive cell, 14.61 Å³ per atom, 4.35 g/cm³", "Neighbours: Sr1 has 9 O at 2.46 to 3.08 Å. Sr2 has 10 O (7 at 2.54 to 2.77 and 3 at 3.20 to 3.26 Å) [1 more O at 3.39 Å]. V has 5 O (2 at 1.63 to 1.64 and 3 at 1.92 to 2.00 Å, the nearest two 109° apart). Se1, Se2 and Se3 have 3 O at 1.67 to 1.83 Å [SeO₃ trigonal pyramid]. O1 has 2 Se at 1.83 Å (124° apart). O2 has 1 Se at 1.73 Å and 1 V at 1.92 Å (Se–O–V 132°). O3 and O8 have 1 Se at 1.73 to 1.74 Å, 1 V at 1.99 to 2.00 Å (Se–O–V 126 to 127°) and 1 Sr at 2.64 to 2.66 Å. O4 has 1 Se at 1.67 Å and 3 Sr (1 at 2.65, 1 at 3.20 and 1 at 3.22 Å). O5 and O11 have 1 Se at 1.69 to 1.70 Å and 3 Sr at 2.56 to 2.77 Å. O6 and O10 have 1 V at 1.63 to 1.64 Å and 1 Sr at 2.46 to 2.57 Å. O7 has 1 Se at 1.68 Å and 4 Sr (1 at 2.55 and 3 at 2.99 to 3.26 Å). O9 has 1 Se at 1.67 Å and 2 Sr at 2.54 and 2.56 Å. The shortest Sr–Se distance is 3.44 Å, Sr–Sr 3.84 Å and Sr–V 3.87 Å.", "DFT ends in this structure both from the starting structure and from a learned potential's guess.", "Formation energy: −1.949 eV per atom, from fcc Sr (space group Fm-3m, ferromagnetic in r²SCAN+D3, unlike the real metal; the moments lower it by about 8 meV per atom), bcc V (space group Im-3m), trigonal Se (space group P3_121) and O₂ molecules.", "Magnetism: no moments survive from a start with parallel spins.", "Band gap (r²SCAN+D3): 2.98 eV, direct, at Γ. The conduction bands are as low at the zone-boundary point k = (0.5, 0.5, 0.5), to within 0.01 eV. Here k is in the reciprocal axes of the conventional cell."]}, "run_times": {"this_calculation": ["The learned potential PET-OMat, first guess at the structure, which DFT may not use (66 atoms): 19 s on 4 vCPUs (AMD EPYC).", "r²SCAN+D3 single point, 3 runs (66 atoms): from 27 s (9 k-points, spin-polarised) to 37 s (45 k-points) on 16 vCPUs (AMD EPYC), summing to 96 s.", "r²SCAN+D3 relaxation, 2 runs (66 atoms, 9 k-points): 43 s (9 steps) and 45 s (7 steps) on 16 vCPUs.", "r²SCAN+D3 single point with band energies, 2 runs (66 atoms, 9 k-points): 45 s (bands at 26 k-points) and 70 s (bands at 42 k-points) on 16 vCPUs (AMD EPYC).", "s-dftd3, D3 dispersion energies at several volumes (66 atoms): 2 s on 4 vCPUs (AMD EPYC).", "Together these used 81 vCPU-minutes."]}}